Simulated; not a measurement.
{"material": "amorphous La₀.₉Si₀.₁O₁.₅₅ on 4H-SiC", "family": "amorphous insulators on GaN and silicon carbide", "design": {"channel": "4H-SiC", "host": "La", "guest": "Si", "share": 0.1, "nitrogen": 0}, "what": "one periodic stack of amorphous La₀.₉Si₀.₁O₁.₅₅ and 4H-SiC(0001), with two interfaces", "formula": "La30C120H24O63Si123", "method": "Quenched from the melt with the learned potential PET-MAD, and partly relaxed in r²SCAN with the channel's inner planes held. The barriers use this stack's line-up, HSE06 edges for the channel, and dielectric-dependent PBE0 edges for the vibrating glass. The channel is two mirrored halves, whose backs are capped with hydrogen and face each other across a gap.", "check_against_measurements": {"summary": "Barriers for holes were compared with 18 photoemission values from three groups, mostly of simple oxides on GaN. A change of insulator within one group's values was 0.63 eV off, against 1.03 eV for predicting no change, but among the metal oxides alone it was hardly better than predicting no change. Barriers for electrons failed the same check (1.6 eV off, no better than no change), and oxynitrides, the interface's own dipole and the other properties are unchecked.", "properties": {"barrier for holes": {"bar": "missed, with an error in a change of 0.63 eV, where 0.5 was allowed and predicting no change gives 1.03", "least_change_taken_as_resolved": "0.65 eV"}}, "failed": {"barrier for electrons": "an error in a change of 1.63 eV, against a bar of 0.50 and 1.60 for predicting no change"}}, "known_limit": "Against 12 measured cases on GaN and SiC, ten of this method's conduction edges were within about 0.8 eV, as often high as low. MgO's was about 3 eV too low, and that of an oxide of Al and Ti 1.5 eV too high. So a change in the barrier for electrons between insulators was no better than predicting none.", "caveats": ["By our own rule, a cell is partly crystallised if its cations' strongest Bragg peak is over half a perfect crystal's. Glassy ones have 0.15 to 0.4 of it, and some lie between.", "The hybrid's gaps of these glasses can miss those of real films by about 2 eV either way. Silica's is 9.9 eV against a measured 8.9 (Afanas'ev and Stesmans, 2000), and MgO's barriers on GaN are 2.3 eV for holes and 0.1 for electrons, against a measured 1.2 and 2.8 (Supardan and colleagues, 2019)."], "quench_ps": 13.8, "partly_crystallised": false, "strongest_bragg_peak_of_the_cations": 0.318, "barriers_ev": {"electrons": 0.968, "holes": 1.333}, "r2scan_gap_at_one_k_point_ev": 1.065, "largest_force_left_ev_angstrom": 0.232, "structure_from_learned_potential": {"lattice_angstrom": [[9.228, 5.328, 0.0], [-9.228, 5.328, 0.0], [0.0, 0.0, 45.999]], "sites_fractional": [["Si", 0.9915, 0.4926, 0.5962], ["Si", 0.1637, 0.8339, 0.5975], ["Si", 0.0033, 0.005, 0.596], ["Si", 0.1639, 0.3338, 0.5956], ["Si", 0.323, 0.6639, 0.5955], ["Si", 0.3299, 0.17, 0.5967], ["Si", 0.4956, 0.5052, 0.5977], ["Si", 0.668, 0.8381, 0.5978], ["Si", 0.4979, 0.9988, 0.5979], ["Si", 0.6641, 0.3323, 0.5966], ["Si", 0.8317, 0.6675, 0.5983], ["Si", 0.8346, 0.1657, 0.5898], ["C", 0.158, 0.6647, 0.5824], ["C", 0.3325, 0.0011, 0.5836], ["C", 0.1662, 0.1691, 0.5814], ["C", 0.3304, 0.5012, 0.5821], ["C", 0.4975, 0.8326, 0.5835], ["C", 0.499, 0.337, 0.5835], ["C", 0.6658, 0.6696, 0.5838], ["C", 0.8331, 0.9975, 0.5814], ["C", 0.6636, 0.1653, 0.5822], ["C", 0.8289, 0.4996, 0.5829], ["C", 0.9982, 0.8339, 0.5832], ["C", 0.9995, 0.3342, 0.5805], ["Si", 0.1648, 0.6665, 0.5414], ["Si", 0.333, 0.9999, 0.5419], ["Si", 0.1669, 0.167, 0.5409], ["Si", 0.3332, 0.5002, 0.5412], ["Si", 0.4996, 0.8331, 0.5418], ["Si", 0.4999, 0.3345, 0.5418], ["Si", 0.6665, 0.6672, 0.5421], ["Si", 0.8332, 0.999, 0.5405], ["Si", 0.6658, 0.1663, 0.5408], ["Si", 0.8325, 0.5005, 0.5416], ["Si", 0.9997, 0.8331, 0.5418], ["Si", 0.0003, 0.3338, 0.5401], ["C", 0.1667, 0.5, 0.5275], ["C", 0.3333, 0.8333, 0.5275], ["C", 0.1667, 1.0, 0.5275], ["C", 0.3333, 0.3333, 0.5275], ["C", 0.5, 0.6667, 0.5275], ["C", 0.5, 0.1667, 0.5275], ["C", 0.6667, 0.5, 0.5275], ["C", 0.8333, 0.8333, 0.5275], ["C", 0.6667, 1.0, 0.5275], ["C", 0.8333, 0.3333, 0.5275], ["C", 0.0, 0.6667, 0.5275], ["C", 0.0, 0.1667, 0.5275], ["Si", 0.1667, 0.5, 0.4863], ["Si", 0.3333, 0.8333, 0.4863], ["Si", 0.1667, 1.0, 0.4863], ["Si", 0.3333, 0.3333, 0.4863], ["Si", 0.5, 0.6667, 0.4863], ["Si", 0.5, 0.1667, 0.4863], ["Si", 0.6667, 0.5, 0.4863], ["Si", 0.8333, 0.8333, 0.4863], ["Si", 0.6667, 1.0, 0.4863], ["Si", 0.8333, 0.3333, 0.4863], ["Si", 0.0, 0.6667, 0.4863], ["Si", 0.0, 0.1667, 0.4863], ["C", 0.1667, 0.6667, 0.4726], ["C", 0.3333, 0.0, 0.4726], ["C", 0.1667, 0.1667, 0.4726], ["C", 0.3333, 0.5, 0.4726], ["C", 0.5, 0.8333, 0.4726], ["C", 0.5, 0.3333, 0.4726], ["C", 0.6667, 0.6667, 0.4726], ["C", 0.8333, 0.0, 0.4726], ["C", 0.6667, 0.1667, 0.4726], ["C", 0.8333, 0.5, 0.4726], ["C", 0.0, 0.8333, 0.4726], ["C", 0.0, 0.3333, 0.4726], ["Si", 0.1667, 0.6667, 0.4315], ["Si", 0.3333, 0.0, 0.4315], ["Si", 0.1667, 0.1667, 0.4315], ["Si", 0.3333, 0.5, 0.4315], ["Si", 0.5, 0.8333, 0.4315], ["Si", 0.5, 0.3333, 0.4315], ["Si", 0.6667, 0.6667, 0.4315], ["Si", 0.8333, 0.0, 0.4315], ["Si", 0.6667, 0.1667, 0.4315], ["Si", 0.8333, 0.5, 0.4315], ["Si", 0.0, 0.8333, 0.4315], ["Si", 0.0, 0.3333, 0.4315], ["C", 1.0, 0.5, 0.418], ["C", 0.1667, 0.8333, 0.418], ["C", 0.0, 0.0, 0.418], ["C", 0.1667, 0.3333, 0.418], ["C", 0.3333, 0.6667, 0.418], ["C", 0.3333, 0.1667, 0.418], ["C", 0.5, 0.5, 0.418], ["C", 0.6667, 0.8333, 0.418], ["C", 0.5, 1.0, 0.418], ["C", 0.6667, 0.3333, 0.418], ["C", 0.8333, 0.6667, 0.418], ["C", 0.8333, 0.1667, 0.418], ["Si", 1.0, 0.5, 0.3768], ["Si", 0.1667, 0.8333, 0.3768], ["Si", 0.0, 0.0, 0.3768], ["Si", 0.1667, 0.3333, 0.3768], ["Si", 0.3333, 0.6667, 0.3768], ["Si", 0.3333, 0.1667, 0.3768], ["Si", 0.5, 0.5, 0.3768], ["Si", 0.6667, 0.8333, 0.3768], ["Si", 0.5, 1.0, 0.3768], ["Si", 0.6667, 0.3333, 0.3768], ["Si", 0.8333, 0.6667, 0.3768], ["Si", 0.8333, 0.1667, 0.3768], ["C", 0.1667, 0.6667, 0.3631], ["C", 0.3333, 0.0, 0.3631], ["C", 0.1667, 0.1667, 0.3631], ["C", 0.3333, 0.5, 0.3631], ["C", 0.5, 0.8333, 0.3631], ["C", 0.5, 0.3333, 0.3631], ["C", 0.6667, 0.6667, 0.3631], ["C", 0.8333, 0.0, 0.3631], ["C", 0.6667, 0.1667, 0.3631], ["C", 0.8333, 0.5, 0.3631], ["C", 0.0, 0.8333, 0.3631], ["C", 0.0, 0.3333, 0.3631], ["H", 0.1667, 0.6667, 0.3398], ["H", 0.3333, 0.0, 0.3398], ["H", 0.1667, 0.1667, 0.3398], ["H", 0.3333, 0.5, 0.3398], ["H", 0.5, 0.8333, 0.3398], ["H", 0.5, 0.3333, 0.3398], ["H", 0.6667, 0.6667, 0.3398], ["H", 0.8333, 0.0, 0.3398], ["H", 0.6667, 0.1667, 0.3398], ["H", 0.8333, 0.5, 0.3398], ["H", 0.0, 0.8333, 0.3398], ["H", 0.0, 0.3333, 0.3398], ["Si", 0.0031, 0.4999, 0.999], ["Si", 0.1715, 0.8312, 0.9995], ["Si", 0.0024, 0.0004, 0.9986], ["Si", 0.1686, 0.3347, 0.9963], ["Si", 0.3378, 0.6669, 0.0029], ["Si", 0.3373, 0.1693, 0.9995], ["Si", 0.5011, 0.5014, 0.0003], ["Si", 0.6684, 0.8365, 0.0018], ["Si", 0.5018, 0.9996, 0.001], ["Si", 0.6682, 0.3313, 0.9998], ["Si", 0.8359, 0.6671, 0.0078], ["Si", 0.8353, 0.1648, 0.9987], ["C", 0.1684, 0.6651, 0.0138], ["C", 0.3348, 0.0, 0.0134], ["C", 0.1679, 0.1676, 0.0122], ["C", 0.3335, 0.4983, 0.0137], ["C", 0.5029, 0.8345, 0.0156], ["C", 0.5035, 0.3353, 0.0137], ["C", 0.6695, 0.6695, 0.014], ["C", 0.8367, 0.9999, 0.0134], ["C", 0.6688, 0.1658, 0.0134], ["C", 0.8357, 0.4994, 0.0135], ["C", 0.0046, 0.8343, 0.0132], ["C", 0.0013, 0.333, 0.0123], ["Si", 0.1669, 0.6661, 0.0549], ["Si", 0.3337, 0.0002, 0.0546], ["Si", 0.1667, 0.1676, 0.0538], ["Si", 0.3322, 0.4984, 0.0547], ["Si", 0.5006, 0.834, 0.0558], ["Si", 0.4999, 0.333, 0.0546], ["Si", 0.6666, 0.6671, 0.0558], ["Si", 0.8343, 0.0009, 0.0547], ["Si", 0.6668, 0.1663, 0.0546], ["Si", 0.8337, 0.4991, 0.0554], ["Si", 0.0016, 0.8345, 0.0553], ["Si", 0.0008, 0.3332, 0.0539], ["C", 0.1667, 0.5, 0.0683], ["C", 0.3333, 0.8333, 0.0683], ["C", 0.1667, 1.0, 0.0683], ["C", 0.3333, 0.3333, 0.0683], ["C", 0.5, 0.6667, 0.0683], ["C", 0.5, 0.1667, 0.0683], ["C", 0.6667, 0.5, 0.0683], ["C", 0.8333, 0.8333, 0.0683], ["C", 0.6667, 1.0, 0.0683], ["C", 0.8333, 0.3333, 0.0683], ["C", 0.0, 0.6667, 0.0683], ["C", 0.0, 0.1667, 0.0683], ["Si", 0.1667, 0.5, 0.1095], ["Si", 0.3333, 0.8333, 0.1095], ["Si", 0.1667, 1.0, 0.1095], ["Si", 0.3333, 0.3333, 0.1095], ["Si", 0.5, 0.6667, 0.1095], ["Si", 0.5, 0.1667, 0.1095], ["Si", 0.6667, 0.5, 0.1095], ["Si", 0.8333, 0.8333, 0.1095], ["Si", 0.6667, 1.0, 0.1095], ["Si", 0.8333, 0.3333, 0.1095], ["Si", 0.0, 0.6667, 0.1095], ["Si", 0.0, 0.1667, 0.1095], ["C", 0.1667, 0.6667, 0.1232], ["C", 0.3333, 0.0, 0.1232], ["C", 0.1667, 0.1667, 0.1232], ["C", 0.3333, 0.5, 0.1232], ["C", 0.5, 0.8333, 0.1232], ["C", 0.5, 0.3333, 0.1232], ["C", 0.6667, 0.6667, 0.1232], ["C", 0.8333, 0.0, 0.1232], ["C", 0.6667, 0.1667, 0.1232], ["C", 0.8333, 0.5, 0.1232], ["C", 0.0, 0.8333, 0.1232], ["C", 0.0, 0.3333, 0.1232], ["Si", 0.1667, 0.6667, 0.1642], ["Si", 0.3333, 0.0, 0.1642], ["Si", 0.1667, 0.1667, 0.1642], ["Si", 0.3333, 0.5, 0.1642], ["Si", 0.5, 0.8333, 0.1642], ["Si", 0.5, 0.3333, 0.1642], ["Si", 0.6667, 0.6667, 0.1642], ["Si", 0.8333, 0.0, 0.1642], ["Si", 0.6667, 0.1667, 0.1642], ["Si", 0.8333, 0.5, 0.1642], ["Si", 0.0, 0.8333, 0.1642], ["Si", 0.0, 0.3333, 0.1642], ["C", 1.0, 0.5, 0.1778], ["C", 0.1667, 0.8333, 0.1778], ["C", 0.0, 0.0, 0.1778], ["C", 0.1667, 0.3333, 0.1778], ["C", 0.3333, 0.6667, 0.1778], ["C", 0.3333, 0.1667, 0.1778], ["C", 0.5, 0.5, 0.1778], ["C", 0.6667, 0.8333, 0.1778], ["C", 0.5, 1.0, 0.1778], ["C", 0.6667, 0.3333, 0.1778], ["C", 0.8333, 0.6667, 0.1778], ["C", 0.8333, 0.1667, 0.1778], ["Si", 1.0, 0.5, 0.2189], ["Si", 0.1667, 0.8333, 0.2189], ["Si", 0.0, 0.0, 0.2189], ["Si", 0.1667, 0.3333, 0.2189], ["Si", 0.3333, 0.6667, 0.2189], ["Si", 0.3333, 0.1667, 0.2189], ["Si", 0.5, 0.5, 0.2189], ["Si", 0.6667, 0.8333, 0.2189], ["Si", 0.5, 1.0, 0.2189], ["Si", 0.6667, 0.3333, 0.2189], ["Si", 0.8333, 0.6667, 0.2189], ["Si", 0.8333, 0.1667, 0.2189], ["C", 0.1667, 0.6667, 0.2327], ["C", 0.3333, 0.0, 0.2327], ["C", 0.1667, 0.1667, 0.2327], ["C", 0.3333, 0.5, 0.2327], ["C", 0.5, 0.8333, 0.2327], ["C", 0.5, 0.3333, 0.2327], ["C", 0.6667, 0.6667, 0.2327], ["C", 0.8333, 0.0, 0.2327], ["C", 0.6667, 0.1667, 0.2327], ["C", 0.8333, 0.5, 0.2327], ["C", 0.0, 0.8333, 0.2327], ["C", 0.0, 0.3333, 0.2327], ["H", 0.1667, 0.6667, 0.2559], ["H", 0.3333, 0.0, 0.2559], ["H", 0.1667, 0.1667, 0.2559], ["H", 0.3333, 0.5, 0.2559], ["H", 0.5, 0.8333, 0.2559], ["H", 0.5, 0.3333, 0.2559], ["H", 0.6667, 0.6667, 0.2559], ["H", 0.8333, 0.0, 0.2559], ["H", 0.6667, 0.1667, 0.2559], ["H", 0.8333, 0.5, 0.2559], ["H", 0.0, 0.8333, 0.2559], ["H", 0.0, 0.3333, 0.2559], ["La", 0.1811, 0.6478, 0.9298], ["La", 0.6354, 0.6676, 0.7378], ["O", 0.4128, 0.2732, 0.6873], ["O", 0.0678, 0.4496, 0.898], ["O", 0.6476, 0.8361, 0.9657], ["O", 0.9033, 0.3799, 0.737], ["O", 0.8314, 0.6669, 0.634], ["La", 0.8704, 0.6378, 0.8782], ["O", 0.4814, 0.8113, 0.9179], ["O", 0.4276, 0.7011, 0.7449], ["O", 0.3447, 0.6683, 0.8493], ["O", 0.5012, 0.9761, 0.965], ["O", 0.2305, 0.5052, 0.7917], ["O", 0.4573, 0.3316, 0.7965], ["O", 0.8468, 0.5044, 0.6917], ["O", 0.6656, 0.3161, 0.6321], ["O", 0.6473, 0.68, 0.6887], ["O", 0.8439, 0.8941, 0.741], ["La", 0.5741, 0.7111, 0.8718], ["La", 0.2287, 0.2859, 0.7826], ["O", 0.3158, 0.0853, 0.8408], ["La", 0.4754, 0.9384, 0.7297], ["La", 0.119, 0.4582, 0.8375], ["O", 0.0548, 0.0858, 0.9007], ["O", 0.0798, 0.0492, 0.7915], ["La", 0.8876, 0.8695, 0.667], ["O", 0.361, 0.6905, 0.967], ["La", 0.8365, 0.3135, 0.9274], ["O", 0.6817, 0.8612, 0.6335], ["O", 0.6651, 0.5694, 0.8483], ["O", 0.4496, 0.4922, 0.8968], ["O", 0.7779, 0.9216, 0.844], ["La", 0.1905, 0.0039, 0.93], ["La", 0.45, 0.1034, 0.7985], ["O", 0.2104, 0.791, 0.8079], ["O", 0.6563, 0.094, 0.6985], ["O", 0.1077, 0.9525, 0.6938], ["La", 0.1948, 0.2702, 0.6723], ["La", 0.4661, 0.7136, 0.6643], ["O", 0.9671, 0.2122, 0.8239], ["O", 0.2318, 0.5079, 0.6882], ["La", 0.7119, 0.5034, 0.8011], ["O", 0.4902, 0.5186, 0.6333], ["La", 0.8221, 0.9305, 0.7937], ["Si", 0.8763, 0.5115, 0.7266], ["O", 0.5078, 0.9598, 0.8318], ["O", 0.752, 0.5232, 0.7455], ["La", 0.4678, 0.324, 0.8582], ["La", 0.6208, 0.4534, 0.6661], ["La", 0.4365, 0.7438, 0.7981], ["O", 0.1379, 0.7921, 0.9011], ["La", 0.5364, 0.3831, 0.9327], ["O", 0.3487, 0.1744, 0.9645], ["La", 0.761, 0.1691, 0.6534], ["O", 0.0461, 0.8292, 0.8444], ["O", 0.9262, 0.1262, 0.6823], ["O", 0.3609, 0.1982, 0.9028], ["O", 0.3306, 0.0072, 0.7533], ["O", 0.3227, 0.1766, 0.6317], ["La", 0.7407, 0.131, 0.8473], ["O", 0.8312, 0.1509, 0.9636], ["La", 0.1799, 0.5262, 0.7355], ["O", 0.3333, 0.8179, 0.6891], ["O", 0.2323, 0.316, 0.8543], ["O", 0.9728, 0.4631, 0.6311], ["La", 0.0828, 0.8965, 0.7436], ["O", 0.172, 0.8233, 0.9644], ["O", 0.7244, 0.4148, 0.9004], ["O", 0.682, 0.3339, 0.9649], ["O", 0.0063, 0.0175, 0.6309], ["O", 0.6378, 0.989, 0.772], ["O", 0.1521, 0.3346, 0.6302], ["O", 0.6251, 0.6898, 0.7899], ["O", 0.0397, 0.6571, 0.7312], ["O", 0.122, 0.2811, 0.7386], ["La", 0.2114, 0.3377, 0.9078], ["La", 0.068, 0.0684, 0.8476], ["O", 0.9383, 0.7455, 0.7904], ["O", 0.648, 0.2801, 0.8279], ["O", 0.9971, 0.9845, 0.9634], ["La", 0.0983, 0.6327, 0.6647], ["La", 0.2966, 0.8716, 0.8585], ["La", 0.3354, 0.0329, 0.6669], ["O", 0.1737, 0.3442, 0.9611], ["O", 0.5136, 0.5226, 0.9661], ["O", 0.3, 0.6589, 0.6305], ["O", 0.001, 0.5059, 0.9637], ["La", 0.8331, 0.9737, 0.9246], ["O", 0.7713, 0.1186, 0.8971], ["O", 0.1646, 0.8348, 0.6333], ["O", 0.9578, 0.5696, 0.8283], ["La", 0.8668, 0.1407, 0.7286], ["Si", 0.5023, 0.833, 0.952], ["Si", 0.0411, 0.7371, 0.8151], ["O", 0.5126, 0.0069, 0.6336], ["O", 0.7738, 0.7567, 0.9021]]}, "structure_after_r2scan": {"lattice_angstrom": [[9.228, 5.328, 0.0], [-9.228, 5.328, 0.0], [0.0, 0.0, 45.999]], "sites_fractional": [["Si", 0.992, 0.4947, 0.5959], ["Si", 0.1652, 0.8338, 0.5974], ["Si", 0.0049, 0.0054, 0.5955], ["Si", 0.1644, 0.3326, 0.5954], ["Si", 0.324, 0.6632, 0.5953], ["Si", 0.3303, 0.1693, 0.5964], ["Si", 0.4958, 0.5034, 0.5974], ["Si", 0.6669, 0.8353, 0.5971], ["Si", 0.4999, 0.9981, 0.5979], ["Si", 0.6643, 0.334, 0.5962], ["Si", 0.8325, 0.6676, 0.5982], ["Si", 0.834, 0.1666, 0.5856], ["C", 0.1593, 0.6647, 0.5822], ["C", 0.3342, 0.001, 0.5835], ["C", 0.1669, 0.169, 0.581], ["C", 0.3304, 0.5001, 0.582], ["C", 0.4978, 0.8319, 0.5832], ["C", 0.4989, 0.336, 0.583], ["C", 0.6662, 0.6684, 0.5834], ["C", 0.8331, 0.9989, 0.5815], ["C", 0.6649, 0.166, 0.5823], ["C", 0.8296, 0.5003, 0.5825], ["C", 0.999, 0.8342, 0.5831], ["C", 0.9993, 0.3341, 0.5805], ["Si", 0.1648, 0.6666, 0.5414], ["Si", 0.3331, 0.9994, 0.5421], ["Si", 0.1675, 0.167, 0.5409], ["Si", 0.3334, 0.4998, 0.5414], ["Si", 0.499, 0.8323, 0.5418], ["Si", 0.4999, 0.3347, 0.5418], ["Si", 0.6662, 0.6665, 0.5421], ["Si", 0.8333, 0.9986, 0.54], ["Si", 0.6654, 0.1664, 0.5402], ["Si", 0.8326, 0.5011, 0.5416], ["Si", 0.0002, 0.8331, 0.5419], ["Si", 0.0009, 0.3344, 0.5397], ["C", 0.1667, 0.5, 0.5275], ["C", 0.3333, 0.8333, 0.5275], ["C", 0.1667, 1.0, 0.5275], ["C", 0.3333, 0.3333, 0.5275], ["C", 0.5, 0.6667, 0.5275], ["C", 0.5, 0.1667, 0.5275], ["C", 0.6667, 0.5, 0.5275], ["C", 0.8333, 0.8333, 0.5275], ["C", 0.6667, 1.0, 0.5275], ["C", 0.8333, 0.3333, 0.5275], ["C", 0.0, 0.6667, 0.5275], ["C", 0.0, 0.1667, 0.5275], ["Si", 0.1667, 0.5, 0.4863], ["Si", 0.3333, 0.8333, 0.4863], ["Si", 0.1667, 1.0, 0.4863], ["Si", 0.3333, 0.3333, 0.4863], ["Si", 0.5, 0.6667, 0.4863], ["Si", 0.5, 0.1667, 0.4863], ["Si", 0.6667, 0.5, 0.4863], ["Si", 0.8333, 0.8333, 0.4863], ["Si", 0.6667, 1.0, 0.4863], ["Si", 0.8333, 0.3333, 0.4863], ["Si", 0.0, 0.6667, 0.4863], ["Si", 0.0, 0.1667, 0.4863], ["C", 0.1667, 0.6667, 0.4726], ["C", 0.3333, 0.0, 0.4726], ["C", 0.1667, 0.1667, 0.4726], ["C", 0.3333, 0.5, 0.4726], ["C", 0.5, 0.8333, 0.4726], ["C", 0.5, 0.3333, 0.4726], ["C", 0.6667, 0.6667, 0.4726], ["C", 0.8333, 0.0, 0.4726], ["C", 0.6667, 0.1667, 0.4726], ["C", 0.8333, 0.5, 0.4726], ["C", 0.0, 0.8333, 0.4726], ["C", 0.0, 0.3333, 0.4726], ["Si", 0.1667, 0.6667, 0.4315], ["Si", 0.3333, 0.0, 0.4315], ["Si", 0.1667, 0.1667, 0.4315], ["Si", 0.3333, 0.5, 0.4315], ["Si", 0.5, 0.8333, 0.4315], ["Si", 0.5, 0.3333, 0.4315], ["Si", 0.6667, 0.6667, 0.4315], ["Si", 0.8333, 0.0, 0.4315], ["Si", 0.6667, 0.1667, 0.4315], ["Si", 0.8333, 0.5, 0.4315], ["Si", 0.0, 0.8333, 0.4315], ["Si", 0.0, 0.3333, 0.4315], ["C", 1.0, 0.5, 0.418], ["C", 0.1667, 0.8333, 0.418], ["C", 0.0, 0.0, 0.418], ["C", 0.1667, 0.3333, 0.418], ["C", 0.3333, 0.6667, 0.418], ["C", 0.3333, 0.1667, 0.418], ["C", 0.5, 0.5, 0.418], ["C", 0.6667, 0.8333, 0.418], ["C", 0.5, 1.0, 0.418], ["C", 0.6667, 0.3333, 0.418], ["C", 0.8333, 0.6667, 0.418], ["C", 0.8333, 0.1667, 0.418], ["Si", 1.0, 0.5, 0.3768], ["Si", 0.1667, 0.8333, 0.3768], ["Si", 0.0, 0.0, 0.3768], ["Si", 0.1667, 0.3333, 0.3768], ["Si", 0.3333, 0.6667, 0.3768], ["Si", 0.3333, 0.1667, 0.3768], ["Si", 0.5, 0.5, 0.3768], ["Si", 0.6667, 0.8333, 0.3768], ["Si", 0.5, 1.0, 0.3768], ["Si", 0.6667, 0.3333, 0.3768], ["Si", 0.8333, 0.6667, 0.3768], ["Si", 0.8333, 0.1667, 0.3768], ["C", 0.1667, 0.6667, 0.3631], ["C", 0.3333, 0.0, 0.3631], ["C", 0.1667, 0.1667, 0.3631], ["C", 0.3333, 0.5, 0.3631], ["C", 0.5, 0.8333, 0.3631], ["C", 0.5, 0.3333, 0.3631], ["C", 0.6667, 0.6667, 0.3631], ["C", 0.8333, 0.0, 0.3631], ["C", 0.6667, 0.1667, 0.3631], ["C", 0.8333, 0.5, 0.3631], ["C", 0.0, 0.8333, 0.3631], ["C", 0.0, 0.3333, 0.3631], ["H", 0.1667, 0.6667, 0.3398], ["H", 0.3333, 0.0, 0.3398], ["H", 0.1667, 0.1667, 0.3398], ["H", 0.3333, 0.5, 0.3398], ["H", 0.5, 0.8333, 0.3398], ["H", 0.5, 0.3333, 0.3398], ["H", 0.6667, 0.6667, 0.3398], ["H", 0.8333, 0.0, 0.3398], ["H", 0.6667, 0.1667, 0.3398], ["H", 0.8333, 0.5, 0.3398], ["H", 0.0, 0.8333, 0.3398], ["H", 0.0, 0.3333, 0.3398], ["Si", 0.0014, 0.4984, 0.9984], ["Si", 0.1694, 0.8306, 0.9995], ["Si", 0.0, 0.9989, 0.9985], ["Si", 0.1679, 0.3338, 0.9965], ["Si", 0.3362, 0.6652, 0.0025], ["Si", 0.3359, 0.1678, 0.9995], ["Si", 0.5006, 0.5006, 0.9999], ["Si", 0.6674, 0.8352, 0.0016], ["Si", 0.5004, 0.9981, 0.0007], ["Si", 0.6679, 0.3302, 0.9994], ["Si", 0.8349, 0.6663, 0.0077], ["Si", 0.834, 0.1647, 0.998], ["C", 0.1673, 0.6642, 0.0135], ["C", 0.334, 0.999, 0.0133], ["C", 0.1667, 0.1662, 0.0123], ["C", 0.3332, 0.4978, 0.0137], ["C", 0.5014, 0.833, 0.0153], ["C", 0.5029, 0.3342, 0.0135], ["C", 0.6685, 0.6686, 0.0141], ["C", 0.835, 0.9996, 0.0132], ["C", 0.6675, 0.1644, 0.0132], ["C", 0.8348, 0.4987, 0.0134], ["C", 0.003, 0.8334, 0.0134], ["C", 0.0002, 0.3321, 0.0121], ["Si", 0.1667, 0.6657, 0.0546], ["Si", 0.3337, 0.9999, 0.0544], ["Si", 0.1663, 0.1672, 0.0537], ["Si", 0.3322, 0.4982, 0.0545], ["Si", 0.5004, 0.8339, 0.0555], ["Si", 0.4999, 0.3328, 0.0543], ["Si", 0.6664, 0.667, 0.0557], ["Si", 0.834, 0.0009, 0.0544], ["Si", 0.6664, 0.1659, 0.0543], ["Si", 0.8336, 0.499, 0.0553], ["Si", 0.0012, 0.8342, 0.0553], ["Si", 0.0005, 0.3329, 0.0536], ["C", 0.1667, 0.5, 0.0683], ["C", 0.3333, 0.8333, 0.0683], ["C", 0.1667, 1.0, 0.0683], ["C", 0.3333, 0.3333, 0.0683], ["C", 0.5, 0.6667, 0.0683], ["C", 0.5, 0.1667, 0.0683], ["C", 0.6667, 0.5, 0.0683], ["C", 0.8333, 0.8333, 0.0683], ["C", 0.6667, 1.0, 0.0683], ["C", 0.8333, 0.3333, 0.0683], ["C", 0.0, 0.6667, 0.0683], ["C", 0.0, 0.1667, 0.0683], ["Si", 0.1667, 0.5, 0.1095], ["Si", 0.3333, 0.8333, 0.1095], ["Si", 0.1667, 1.0, 0.1095], ["Si", 0.3333, 0.3333, 0.1095], ["Si", 0.5, 0.6667, 0.1095], ["Si", 0.5, 0.1667, 0.1095], ["Si", 0.6667, 0.5, 0.1095], ["Si", 0.8333, 0.8333, 0.1095], ["Si", 0.6667, 1.0, 0.1095], ["Si", 0.8333, 0.3333, 0.1095], ["Si", 0.0, 0.6667, 0.1095], ["Si", 0.0, 0.1667, 0.1095], ["C", 0.1667, 0.6667, 0.1232], ["C", 0.3333, 0.0, 0.1232], ["C", 0.1667, 0.1667, 0.1232], ["C", 0.3333, 0.5, 0.1232], ["C", 0.5, 0.8333, 0.1232], ["C", 0.5, 0.3333, 0.1232], ["C", 0.6667, 0.6667, 0.1232], ["C", 0.8333, 0.0, 0.1232], ["C", 0.6667, 0.1667, 0.1232], ["C", 0.8333, 0.5, 0.1232], ["C", 0.0, 0.8333, 0.1232], ["C", 0.0, 0.3333, 0.1232], ["Si", 0.1667, 0.6667, 0.1642], ["Si", 0.3333, 0.0, 0.1642], ["Si", 0.1667, 0.1667, 0.1642], ["Si", 0.3333, 0.5, 0.1642], ["Si", 0.5, 0.8333, 0.1642], ["Si", 0.5, 0.3333, 0.1642], ["Si", 0.6667, 0.6667, 0.1642], ["Si", 0.8333, 0.0, 0.1642], ["Si", 0.6667, 0.1667, 0.1642], ["Si", 0.8333, 0.5, 0.1642], ["Si", 0.0, 0.8333, 0.1642], ["Si", 0.0, 0.3333, 0.1642], ["C", 1.0, 0.5, 0.1778], ["C", 0.1667, 0.8333, 0.1778], ["C", 0.0, 0.0, 0.1778], ["C", 0.1667, 0.3333, 0.1778], ["C", 0.3333, 0.6667, 0.1778], ["C", 0.3333, 0.1667, 0.1778], ["C", 0.5, 0.5, 0.1778], ["C", 0.6667, 0.8333, 0.1778], ["C", 0.5, 1.0, 0.1778], ["C", 0.6667, 0.3333, 0.1778], ["C", 0.8333, 0.6667, 0.1778], ["C", 0.8333, 0.1667, 0.1778], ["Si", 1.0, 0.5, 0.2189], ["Si", 0.1667, 0.8333, 0.2189], ["Si", 0.0, 0.0, 0.2189], ["Si", 0.1667, 0.3333, 0.2189], ["Si", 0.3333, 0.6667, 0.2189], ["Si", 0.3333, 0.1667, 0.2189], ["Si", 0.5, 0.5, 0.2189], ["Si", 0.6667, 0.8333, 0.2189], ["Si", 0.5, 1.0, 0.2189], ["Si", 0.6667, 0.3333, 0.2189], ["Si", 0.8333, 0.6667, 0.2189], ["Si", 0.8333, 0.1667, 0.2189], ["C", 0.1667, 0.6667, 0.2327], ["C", 0.3333, 0.0, 0.2327], ["C", 0.1667, 0.1667, 0.2327], ["C", 0.3333, 0.5, 0.2327], ["C", 0.5, 0.8333, 0.2327], ["C", 0.5, 0.3333, 0.2327], ["C", 0.6667, 0.6667, 0.2327], ["C", 0.8333, 0.0, 0.2327], ["C", 0.6667, 0.1667, 0.2327], ["C", 0.8333, 0.5, 0.2327], ["C", 0.0, 0.8333, 0.2327], ["C", 0.0, 0.3333, 0.2327], ["H", 0.1667, 0.6667, 0.2559], ["H", 0.3333, 0.0, 0.2559], ["H", 0.1667, 0.1667, 0.2559], ["H", 0.3333, 0.5, 0.2559], ["H", 0.5, 0.8333, 0.2559], ["H", 0.5, 0.3333, 0.2559], ["H", 0.6667, 0.6667, 0.2559], ["H", 0.8333, 0.0, 0.2559], ["H", 0.6667, 0.1667, 0.2559], ["H", 0.8333, 0.5, 0.2559], ["H", 0.0, 0.8333, 0.2559], ["H", 0.0, 0.3333, 0.2559], ["La", 0.1745, 0.6537, 0.9302], ["La", 0.6445, 0.6612, 0.736], ["O", 0.4189, 0.2722, 0.6865], ["O", 0.0696, 0.4568, 0.8988], ["O", 0.6458, 0.8334, 0.9652], ["O", 0.9062, 0.3662, 0.7402], ["O", 0.8329, 0.666, 0.6339], ["La", 0.8681, 0.6348, 0.876], ["O", 0.4844, 0.8131, 0.9176], ["O", 0.4384, 0.6945, 0.7449], ["O", 0.3457, 0.6704, 0.8511], ["O", 0.498, 0.9723, 0.9647], ["O", 0.2364, 0.5137, 0.7935], ["O", 0.4434, 0.3248, 0.7961], ["O", 0.8312, 0.4264, 0.688], ["O", 0.6633, 0.3172, 0.6315], ["O", 0.6552, 0.6821, 0.6868], ["O", 0.8634, 0.8822, 0.7383], ["La", 0.5736, 0.7076, 0.8721], ["La", 0.2127, 0.2803, 0.7851], ["O", 0.293, 0.076, 0.8438], ["La", 0.4976, 0.933, 0.7297], ["La", 0.1289, 0.4647, 0.8383], ["O", 0.0581, 0.1026, 0.9035], ["O", 0.1191, 0.0352, 0.7842], ["La", 0.8923, 0.8745, 0.6663], ["O", 0.3578, 0.6869, 0.9663], ["La", 0.8352, 0.3108, 0.9247], ["O", 0.6836, 0.8553, 0.6325], ["O", 0.662, 0.5615, 0.8469], ["O", 0.46, 0.49, 0.8973], ["O", 0.7017, 0.8824, 0.8338], ["La", 0.1852, 0.0055, 0.9304], ["La", 0.3904, 0.0792, 0.7972], ["O", 0.2041, 0.8002, 0.8111], ["O", 0.673, 0.0927, 0.6984], ["O", 0.1153, 0.9446, 0.6912], ["La", 0.2028, 0.2725, 0.6714], ["La", 0.4761, 0.7208, 0.6631], ["O", 0.978, 0.1838, 0.8206], ["O", 0.2312, 0.507, 0.6877], ["La", 0.7002, 0.4806, 0.7985], ["O", 0.49, 0.5132, 0.633], ["La", 0.8512, 0.9038, 0.7931], ["Si", 0.8668, 0.4746, 0.7225], ["O", 0.4922, 0.9637, 0.8265], ["O", 0.7425, 0.498, 0.7384], ["La", 0.4708, 0.3213, 0.8586], ["La", 0.625, 0.4545, 0.666], ["La", 0.474, 0.7506, 0.7987], ["O", 0.1325, 0.7966, 0.8993], ["La", 0.5335, 0.3733, 0.9336], ["O", 0.3463, 0.1714, 0.9645], ["La", 0.7847, 0.2013, 0.6573], ["O", 0.9943, 0.8259, 0.8375], ["O", 0.9401, 0.1301, 0.6826], ["O", 0.362, 0.1919, 0.9031], ["O", 0.3332, 0.9686, 0.7523], ["O", 0.3214, 0.1746, 0.6313], ["La", 0.7317, 0.1186, 0.8393], ["O", 0.8292, 0.153, 0.9627], ["La", 0.1873, 0.5284, 0.7359], ["O", 0.3481, 0.8223, 0.6893], ["O", 0.2329, 0.3216, 0.8563], ["O", 0.9736, 0.4648, 0.6306], ["La", 0.0888, 0.8752, 0.7394], ["O", 0.1666, 0.8238, 0.9643], ["O", 0.7216, 0.4149, 0.9001], ["O", 0.6848, 0.3331, 0.9645], ["O", 0.0067, 0.0202, 0.6301], ["O", 0.6776, 0.9706, 0.7691], ["O", 0.1445, 0.3315, 0.6298], ["O", 0.64, 0.6705, 0.7871], ["O", 0.0263, 0.6295, 0.7205], ["O", 0.134, 0.2886, 0.7394], ["La", 0.2196, 0.3511, 0.9097], ["La", 0.0715, 0.0719, 0.853], ["O", 0.9393, 0.7113, 0.7848], ["O", 0.6402, 0.2721, 0.826], ["O", 0.9913, 0.9802, 0.9634], ["La", 0.1066, 0.6312, 0.665], ["La", 0.3033, 0.8688, 0.8588], ["La", 0.3461, 0.0328, 0.6659], ["O", 0.1746, 0.344, 0.9615], ["O", 0.5149, 0.5222, 0.9657], ["O", 0.3039, 0.659, 0.6303], ["O", 0.9976, 0.5034, 0.963], ["La", 0.8294, 0.9787, 0.9248], ["O", 0.7777, 0.1194, 0.8919], ["O", 0.1684, 0.8329, 0.633], ["O", 0.9643, 0.5709, 0.8307], ["La", 0.8813, 0.1313, 0.7302], ["Si", 0.5, 0.8296, 0.9519], ["Si", 0.0306, 0.7302, 0.8141], ["O", 0.5208, 0.0094, 0.6333], ["O", 0.7975, 0.7881, 0.8962]]}, "definitions": "The barrier for holes is the channel's valence edge less the insulator's, and that for electrons is the insulator's conduction edge less the channel's. By our own rule, the glass's valence edge passes over one filled level for every 20 anions, which in oxides usually puts it 0.2 to 0.7 eV under the highest, and with nitrogen can put it further. Its conduction edge passes over up to as many empty levels that are spread over fewer than ten atoms.", "run_times": ["r²SCAN and HSE06 on the channel's crystal (8 atoms): 8 s on 16 vCPUs (Intel Xeon).", "melt, quench and vibrations of the glass with PET-MAD, 6 runs (97 atoms): 786 to 857 s each on 4 vCPUs (Intel Xeon).", "r²SCAN relaxation of the glass in the DFT code, 6 runs (97 atoms): 129 to 767 s each on 16 vCPUs (AMD EPYC, Intel Xeon).", "levels of the glass in the DFT code, once with HSE06 and twice with dielectric-dependent PBE0, 6 runs (97 atoms): 252 to 488 s each on 16 vCPUs (AMD EPYC, Intel Xeon).", "melt and quench of the insulator on the channel with PET-MAD, 10 runs (264 atoms): 688 to 2,814 s each on 16 vCPUs (AMD EPYC, Intel Xeon).", "r²SCAN relaxation of the stack in the DFT code, 10 runs (360 atoms): 209 to 677 s each on 16 vCPUs (Intel Xeon)."]}